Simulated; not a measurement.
{"material": "amorphous SiO₂/largely crystalline HfO₂ with an oxide layer of Ga, at 3.6×10¹⁴ cations/cm²", "family": "thinner and thicker dipole layers between amorphous silica and largely crystalline hafnia", "design": {"dopant": "Ga", "codopant": null, "share": 50, "cations": 4}, "added_cations_1e14_per_cm2": {"Ga": 3.63}, "method": "Learned potentials made this structure. NEP89 quenched the two films, and PET-MAD relaxed them, and then, with every mass set to 25 u, melted the middle of the stack at 5000 K, held it at 3200 K for 4.5 ps, cooled it to 1400 K in 9 ps and then to 100 K, and relaxed it. r²SCAN at 500 eV (PAW, Γ point, dipole correction) then relaxed it for up to 12 steps, towards 0.12 eV/Å. Atoms tagged 0 stayed where the potentials put them, and those tagged 2 moved as one body. The undoped stacks' and crystalline oxides' values were calculated beforehand in the DFT code, with the same PAW files. A threshold shift is the vacuum step of a blank, which is the same stack with a layer of HfO₂, less this stack's. The blank's layer has as many cations as this one. What HSE06 adds to the blank is taken from a blank with eight. No cell was tested for whether bonds still join the silica to the hafnia.", "check_against_measurements": "At this dose the method failed its check. With La, Al and Y, mean shifts from the blank were 0.165 V off, where predicting no shift gives 0.166, though the three came out in the measured order. From the stack with no layer, which wasn't the check's zero, they were 0.05 V off. The measured values were interpolated or scaled from other doses, and the other elements and quantities are unchecked at this one. No measured shift was compared for Ga.", "limits": "There is no silicon channel, gate metal or fixed charge, and the layer was put at the interface by hand. The potentials have no explicit long-range electrostatics. PET-MAD's energies favour large dipoles more than r²SCAN's do, so it probably exaggerates differences between layers. The slab's free faces can set its gap. The melt's height is fixed by an assumed volume for each oxide, which the added thickness mostly repeats.", "note": "This is one small glass. Its step scatters from glass to glass by 0.6 to 1.2 V, depending on the layer, so only the mean of many is a prediction. A state's shares are as the DFT code divides it among the atoms, and another division would give other shares.", "zero_of_the_shifts": "The blank only adds HfO₂ to HfO₂, which should shift nothing, yet its vacuum step lies 0.21 ± 0.05 V from that of the stack with no layer, for an unknown cause. So the zero of these shifts is unsure by about that much, and those from the blank were mostly more negative than the measured ones.", "threshold_shift_of_all_cells_V": {"mean": 0.1, "standard_error": 0.074, "cells": 126, "mean_from_the_stack_with_no_layer": 0.311}, "r2SCAN": {"vacuum_step_hafnia_less_silica_eV": 0.583, "slab_gap_eV": 1.896, "highest_filled_state_shares": {"O": 0.95, "Si": 0.0, "Hf": 0.05, "Ga": 0.0}, "lowest_empty_state_shares": {"O": 0.5, "Si": 0.49, "Hf": 0.0, "Ga": 0.01}, "threshold_shift_V": -1.831, "largest_force_left_eV_per_angstrom": 0.851, "dopants": {"Ga": {"effective_coordination_number": 3.85, "oxygen_bond_angstrom": 1.841, "share_of_its_oxygens_on_Si": 0.54, "share_of_its_oxygens_on_Hf": 0.54}}, "Si_O_Si_bridges": 43, "oxygens_on_one_Si": 9, "O_O_bonds": 0}, "structure_from_the_learned_potentials": {"cell_angstrom": [10.5, 10.5, 27.0], "elements": "O O O O O O O O O O Si O O Si O Si O Si Si Si O O Si O Si Si O O O O O O O O O Si Si Si Si O O O O Si Si Si Si O O O O O O Si O Si Si Si O Si Si O O O Si O O O O O O O Hf O O Hf O O O Hf Hf O Hf O Hf Hf Hf Hf O Hf O O Hf O O O Hf Hf Hf O O O O O O O O O O O O Hf Hf O Hf Hf O O O Hf O O Hf O O O O O Hf O O O O O O Hf O O Hf O O O O Hf O Ga Ga Ga O O O O Ga O", "tags": "0000001010011001100101110011100000010111111100110101001010111010101111111112112222111122112121221122222111122212112212111111212121221221221122221111111111", "positions_angstrom": [[5.554, 1.892, 5.984], [6.562, 4.452, 5.475], [10.26, 9.547, 7.421], [0.335, 1.472, 8.54], [4.855, 10.169, 7.348], [3.696, 0.195, 5.007], [6.209, 4.931, 12.563], [0.95, 10.071, 5.094], [3.66, 7.842, 10.586], [6.982, 8.707, 7.449], [5.445, 3.518, 6.278], [3.723, 7.526, 13.181], [2.208, 1.264, 11.991], [2.313, 3.588, 5.911], [0.058, 5.784, 7.686], [3.538, 7.011, 9.219], [2.488, 5.796, 11.724], [0.138, 5.9, 6.072], [1.889, 1.726, 8.143], [5.223, 8.148, 13.055], [4.656, 7.613, 8.253], [1.981, 7.091, 8.722], [2.778, 7.396, 11.89], [8.081, 3.761, 9.379], [2.177, 0.62, 5.467], [10.296, 10.442, 8.749], [7.448, 2.814, 11.802], [10.025, 0.33, 12.382], [10.028, 3.154, 11.418], [8.821, 9.131, 5.39], [3.919, 3.954, 5.82], [5.776, 3.847, 7.868], [0.394, 7.495, 5.722], [2.238, 0.575, 7.076], [6.264, 9.827, 5.208], [5.772, 10.308, 11.139], [7.304, 8.705, 5.835], [3.344, 1.771, 10.946], [0.767, 6.036, 9.125], [8.183, 3.7, 14.176], [8.762, 1.344, 10.121], [6.37, 5.63, 9.907], [5.812, 9.553, 9.698], [2.781, 4.746, 10.528], [7.601, 5.665, 5.918], [6.919, 4.729, 8.672], [8.604, 2.904, 10.67], [1.207, 9.618, 18.1], [7.612, 5.646, 7.54], [3.814, 5.437, 9.477], [9.173, 5.46, 5.471], [9.447, 8.165, 12.439], [2.057, 3.175, 7.459], [10.387, 9.056, 5.878], [9.796, 9.671, 10.026], [5.102, 0.3, 5.864], [6.732, 5.982, 11.465], [5.566, 8.991, 8.214], [1.39, 4.624, 9.68], [8.908, 0.085, 11.175], [6.885, 3.572, 13.143], [7.103, 7.134, 5.381], [6.153, 7.394, 11.949], [1.957, 2.213, 5.045], [9.728, 6.658, 11.854], [1.336, 4.87, 5.561], [4.858, 1.163, 10.986], [8.322, 5.928, 11.546], [3.409, 3.386, 11.074], [10.389, 6.646, 10.33], [2.785, 1.467, 9.429], [7.38, 10.306, 11.567], [4.966, 2.503, 15.667], [10.021, 4.305, 15.95], [8.401, 6.981, 18.392], [1.274, 7.227, 20.46], [6.672, 6.734, 16.446], [8.343, 4.442, 17.951], [8.273, 5.861, 21.936], [10.024, 4.562, 21.565], [4.776, 1.978, 20.463], [4.776, 5.858, 21.932], [10.072, 5.573, 17.784], [8.246, 1.786, 18.316], [1.202, 2.907, 16.283], [8.199, 8.207, 16.887], [6.522, 9.81, 21.562], [6.526, 4.565, 21.563], [0.689, 2.949, 14.049], [6.632, 0.456, 17.864], [6.522, 8.338, 20.17], [4.692, 4.411, 18.234], [1.273, 1.976, 20.465], [1.272, 4.384, 17.784], [1.272, 8.667, 21.985], [8.271, 0.608, 21.94], [4.857, 7.839, 16.373], [9.998, 0.356, 17.803], [10.021, 9.812, 21.563], [3.024, 3.087, 20.179], [10.024, 3.088, 20.177], [8.27, 8.667, 21.982], [4.777, 3.418, 21.99], [3.012, 6.739, 16.287], [1.453, 9.203, 14.561], [6.382, 3.938, 16.375], [1.275, 1.76, 18.315], [4.77, 0.608, 21.935], [10.024, 8.337, 20.173], [3.023, 8.339, 20.173], [4.325, 0.803, 14.854], [8.273, 7.226, 20.458], [3.067, 5.414, 17.834], [3.292, 9.301, 16.579], [4.772, 7.226, 20.459], [3.025, 4.562, 21.565], [1.259, 6.933, 18.293], [1.274, 5.857, 21.934], [5.047, 9.61, 12.378], [6.421, 5.348, 17.883], [9.885, 9.373, 16.356], [3.178, 3.484, 16.117], [1.184, 8.201, 16.629], [4.769, 6.972, 18.282], [8.274, 3.419, 21.99], [8.313, 9.741, 18.226], [10.021, 5.809, 19.978], [6.827, 1.48, 16.17], [8.274, 1.975, 20.465], [4.698, 1.268, 18.055], [1.273, 3.416, 21.993], [3.016, 0.56, 19.979], [5.68, 2.855, 13.88], [3.024, 5.811, 19.979], [10.019, 0.56, 19.98], [2.798, 0.412, 17.872], [4.773, 8.666, 21.986], [6.521, 0.56, 19.979], [8.232, 3.026, 16.48], [6.248, 9.208, 16.998], [1.27, 0.607, 21.937], [6.525, 5.81, 19.976], [6.526, 3.089, 20.176], [3.022, 9.813, 21.563], [10.426, 5.775, 13.022], [0.598, 2.038, 12.458], [0.392, 9.114, 13.042], [2.857, 10.348, 14.938], [1.966, 1.013, 16.092], [9.892, 1.764, 16.361], [10.011, 6.963, 16.34], [5.683, 8.204, 14.562], [9.948, 4.374, 14.042], [1.539, 8.373, 11.875]]}, "structure_after_r2SCAN": {"cell_angstrom": [10.5, 10.5, 27.0], "elements": "O O O O O O O O O O Si O O Si O Si O Si Si Si O O Si O Si Si O O O O O O O O O Si Si Si Si O O O O Si Si Si Si O O O O O O Si O Si Si Si O Si Si O O O Si O O O O O O O Hf O O Hf O O O Hf Hf O Hf O Hf Hf Hf Hf O Hf O O Hf O O O Hf Hf Hf O O O O O O O O O O O O Hf Hf O Hf Hf O O O Hf O O Hf O O O O O Hf O O O O O O Hf O O Hf O O O O Hf O Ga Ga Ga O O O O Ga O", "tags": "0000001010011001100101110011100000010111111100110101001010111010101111111112112222111122112121221122222111122212112212111111212121221221221122221111111111", "positions_angstrom": [[5.554, 1.892, 5.984], [6.562, 4.452, 5.475], [10.26, 9.547, 7.421], [0.335, 1.472, 8.54], [4.855, 10.169, 7.348], [3.696, 0.195, 5.007], [5.902, 4.892, 12.301], [0.95, 10.071, 5.094], [3.805, 7.754, 10.685], [6.982, 8.707, 7.449], [5.445, 3.518, 6.278], [4.017, 7.554, 13.349], [2.014, 1.208, 11.848], [2.313, 3.588, 5.911], [0.058, 5.784, 7.686], [3.596, 6.98, 9.288], [2.638, 5.778, 11.882], [0.138, 5.9, 6.072], [1.889, 1.726, 8.143], [5.559, 8.206, 13.078], [4.656, 7.613, 8.253], [2.024, 7.072, 8.809], [2.972, 7.369, 12.048], [8.06, 3.731, 9.278], [2.177, 0.62, 5.467], [10.296, 10.442, 8.749], [7.115, 2.731, 11.519], [9.926, 0.242, 12.24], [9.788, 3.056, 11.356], [8.821, 9.131, 5.39], [3.919, 3.954, 5.82], [5.776, 3.847, 7.868], [0.394, 7.495, 5.722], [2.238, 0.575, 7.076], [6.264, 9.827, 5.208], [5.717, 10.309, 11.124], [7.304, 8.705, 5.835], [3.259, 1.738, 10.958], [0.796, 6.007, 9.131], [7.746, 3.554, 13.883], [8.652, 1.258, 9.962], [6.375, 5.722, 9.809], [5.793, 9.56, 9.686], [2.816, 4.744, 10.642], [7.601, 5.665, 5.918], [6.919, 4.729, 8.672], [8.412, 2.805, 10.561], [0.563, 9.419, 17.565], [7.612, 5.646, 7.54], [3.837, 5.4, 9.552], [9.173, 5.46, 5.471], [9.348, 8.014, 12.225], [2.057, 3.175, 7.459], [10.387, 9.056, 5.878], [9.741, 9.605, 9.962], [5.102, 0.3, 5.864], [6.693, 5.947, 11.386], [5.566, 8.991, 8.214], [1.424, 4.64, 9.779], [8.816, 0.027, 11.055], [6.458, 3.462, 12.86], [7.103, 7.134, 5.381], [6.331, 7.412, 11.892], [1.957, 2.213, 5.045], [9.638, 6.477, 11.769], [1.336, 4.87, 5.561], [4.752, 1.104, 10.984], [8.262, 5.661, 11.526], [3.357, 3.338, 11.148], [10.316, 6.57, 10.268], [2.81, 1.486, 9.397], [7.324, 10.302, 11.537], [4.35, 2.332, 15.296], [9.437, 4.087, 15.686], [7.615, 6.745, 17.867], [0.585, 7.033, 20.018], [5.844, 6.392, 15.938], [7.702, 4.187, 17.576], [7.585, 5.667, 21.494], [9.335, 4.368, 21.123], [4.088, 1.784, 20.022], [4.088, 5.664, 21.491], [9.381, 5.396, 17.397], [7.586, 1.547, 17.879], [0.634, 2.734, 16.057], [7.462, 8.031, 16.277], [5.833, 9.617, 21.12], [5.838, 4.371, 21.121], [0.31, 2.858, 13.888], [5.943, 0.224, 17.435], [5.834, 8.144, 19.729], [4.087, 4.232, 17.887], [0.584, 1.782, 20.023], [0.623, 4.204, 17.524], [0.584, 8.473, 21.544], [7.583, 0.415, 21.498], [4.189, 7.565, 16.014], [9.333, 0.1, 17.344], [9.333, 9.618, 21.122], [2.336, 2.894, 19.737], [9.335, 2.894, 19.735], [7.582, 8.474, 21.541], [4.089, 3.224, 21.548], [2.283, 6.597, 15.865], [1.013, 9.112, 14.392], [5.775, 3.676, 15.996], [0.616, 1.537, 17.896], [4.082, 0.415, 21.493], [9.335, 8.144, 19.731], [2.335, 8.145, 19.731], [3.838, 0.706, 14.215], [7.585, 7.032, 20.016], [2.438, 5.158, 17.387], [2.882, 9.206, 16.207], [4.084, 7.032, 20.017], [2.336, 4.368, 21.124], [0.527, 6.759, 17.872], [0.586, 5.663, 21.492], [5.087, 9.573, 12.378], [5.819, 5.121, 17.47], [9.212, 9.14, 15.86], [2.596, 3.464, 15.863], [0.466, 7.926, 16.187], [4.02, 6.784, 17.827], [7.586, 3.225, 21.548], [7.632, 9.518, 17.672], [9.332, 5.615, 19.536], [6.175, 1.237, 15.742], [7.585, 1.782, 20.023], [4.048, 1.147, 17.588], [0.584, 3.222, 21.551], [2.328, 0.366, 19.537], [5.197, 2.785, 13.521], [2.335, 5.617, 19.537], [9.331, 0.366, 19.538], [2.181, 0.185, 17.497], [4.085, 8.472, 21.544], [5.832, 0.366, 19.537], [7.625, 2.764, 16.115], [5.467, 8.914, 16.788], [0.582, 0.414, 21.496], [5.837, 5.616, 19.534], [5.838, 2.895, 19.734], [2.334, 9.62, 21.122], [10.322, 5.628, 12.959], [0.423, 1.963, 12.343], [0.244, 8.996, 12.786], [2.443, 10.232, 14.674], [1.59, 0.966, 15.717], [9.314, 1.532, 15.941], [9.33, 6.713, 15.86], [6.286, 8.31, 14.456], [9.518, 4.235, 13.822], [1.717, 8.333, 11.972]]}, "run_times": ["melt and quench of 2 cells with the learned potential PET-MAD, 64 runs (154 atoms): 1,950 to 4,652 s each on 4 vCPUs (AMD EPYC, Intel Xeon).", "r²SCAN relaxation, 128 runs (154 atoms): 86 to 663 s each on 16 vCPUs (AMD EPYC, Intel Xeon).", "HSE06 single point, 4 runs (154 atoms): 330 to 685 s each on 16 vCPUs (AMD EPYC, Intel Xeon)."]}